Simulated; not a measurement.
{"material": "amorphous SiO₂/largely crystalline HfO₂ with an oxide layer of 75% Ce and 25% Ac", "family": "dipole layers between amorphous silica and largely crystalline hafnia", "design": {"dopant": "Ac", "codopant": "Ce", "share": 75}, "added_cations_1e14_per_cm2": {"Ac": 1.81, "Ce": 5.44}, "method": "Learned potentials made this structure. NEP89 quenched the two films, and PET-MAD relaxed them, and then, with every mass set to 25 u, melted the middle of the stack at 5000 K, held it at 3200 K for 4.5 ps, cooled it to 1400 K in 9 ps and then to 100 K, and relaxed it. r²SCAN at 500 eV (PAW, Γ point, dipole correction) then relaxed it for up to 12 steps, towards 0.12 eV/Å. Atoms tagged 0 stayed where the potentials put them, and those tagged 2 moved as one body. The undoped stacks' and crystalline oxides' values were calculated beforehand in the DFT code, with the same PAW files. A threshold shift is the vacuum step of a blank, which is the same stack with a layer of HfO₂, less this stack's.", "check_against_measurements": "This method missed its check: for six elements, differences between mean shifts were 0.32 V off, where 0.25 was allowed and predicting no change gives 0.44. That supports a large change's direction, and not its size. The other quantities are unchecked. No measured shift was compared for Ac. No measured shift was compared for Ce.", "limits": "There is no silicon channel, gate metal or fixed charge, and the layer was put at the interface by hand. The potentials have no explicit long-range electrostatics. PET-MAD's energies favour large dipoles more than r²SCAN's do, so it probably exaggerates differences between layers. The slab's free faces can set its gap. The melt's height is fixed by an assumed volume for each oxide, which the added thickness mostly repeats.", "note": "This is one small glass. Its step scatters from glass to glass by 0.6 to 1.2 V, depending on the layer, so only the mean of many is a prediction. A state's shares are as the DFT code divides it among the atoms, and another division would give other shares.", "zero_of_the_shifts": "The blank only adds HfO₂ to HfO₂, which should shift nothing, yet its vacuum step lies 0.26 ± 0.05 V from that of the stack with no layer, for an unknown cause. So the zero of these shifts is unsure by about that much, and those from the blank were mostly more negative than the measured ones.", "threshold_shift_of_all_cells_V": {"mean": -0.595, "standard_error": 0.069, "cells": 121, "mean_from_the_stack_with_no_layer": -0.328}, "r2SCAN": {"vacuum_step_hafnia_less_silica_eV": -1.953, "slab_gap_eV": 1.563, "highest_filled_state_shares": {"Si": 0.01, "O": 0.92, "Hf": 0.03, "Ce": 0.04, "Ac": 0.0}, "lowest_empty_state_shares": {"Si": 0.0, "O": 0.04, "Hf": 0.0, "Ce": 0.96, "Ac": 0.0}, "threshold_shift_V": -0.139, "largest_force_left_eV_per_angstrom": 0.07, "dopants": {"Ac": {"effective_coordination_number": 7.19, "oxygen_bond_angstrom": 2.65, "share_of_its_oxygens_on_Si": 0.36, "share_of_its_oxygens_on_Hf": 0.71}, "Ce": {"effective_coordination_number": 5.55, "oxygen_bond_angstrom": 2.27, "share_of_its_oxygens_on_Si": 0.48, "share_of_its_oxygens_on_Hf": 0.52}}, "Si_O_Si_bridges": 41, "oxygens_on_one_Si": 15, "O_O_bonds": 0}, "structure_from_the_learned_potentials": {"cell_angstrom": [10.5, 10.5, 30.0], "elements": "Si O Si Si Si O O O O Si O O Si O O O O O Si O O Si O O Si Si O Si O Si O O O O Si O O Si O Si O O O Si Si O Si Si Si O Si O O O Si O O O O O O O O Si O O O O O Si O O O Hf Hf Hf Hf Hf Hf O Hf O Hf O O O O O Hf Hf O O O O Hf O O O Hf O O O O O Hf O O O O Hf Hf Hf Hf O O O O O O O O Hf O Hf O O O Hf O O O O Hf O O O O Hf O Hf O O Hf O O Ce O O O Ce O O O Ce Ce O O Ce O Ac O Ac O O O O Ce", "tags": "11110110001110111110001100100110001001000111100100111100011001000011011112122121111121212221122221111212121121221211221111211221112211222222122211111111111111111111111", "positions_angstrom": [[0.216, 6.182, 16.721], [9.675, 9.999, 11.93], [6.484, 7.603, 12.316], [2.225, 7.133, 9.727], [8.864, 7.868, 6.632], [1.146, 2.029, 15.806], [1.352, 5.889, 10.229], [5.533, 2.681, 6.969], [7.373, 4.471, 6.329], [2.384, 2.802, 9.184], [4.947, 8.202, 12.274], [9.405, 4.586, 10.615], [5.332, 4.82, 12.064], [10.433, 10.126, 8.86], [4.149, 9.775, 10.348], [8.77, 1.194, 10.084], [9.627, 7.107, 10.375], [3.354, 1.769, 9.961], [8.153, 7.336, 9.744], [9.747, 3.645, 5.68], [7.304, 3.575, 8.773], [9.928, 2.061, 6.06], [6.413, 5.982, 12.359], [9.215, 6.592, 16.218], [4.35, 5.27, 9.089], [6.373, 3.944, 7.479], [2.838, 9.907, 12.718], [0.784, 9.171, 7.848], [3.167, 4.187, 8.97], [10.484, 5.805, 11.172], [0.265, 6.782, 12.563], [6.188, 0.344, 5.95], [8.029, 0.079, 7.796], [1.421, 7.861, 8.533], [0.903, 2.969, 11.806], [2.064, 2.247, 7.721], [4.922, 0.519, 8.303], [6.142, 1.775, 12.364], [10.311, 8.581, 6.711], [8.949, 4.845, 6.462], [3.718, 6.763, 9.168], [3.67, 10.43, 15.715], [7.147, 7.956, 13.762], [8.447, 4.641, 9.306], [4.574, 0.741, 9.861], [1.906, 10.106, 7.164], [2.13, 1.106, 6.588], [9.055, 0.975, 11.68], [5.07, 1.144, 6.803], [5.334, 5.141, 7.82], [3.683, 9.004, 11.669], [5.31, 1.18, 13.631], [5.703, 1.276, 10.879], [7.458, 5.892, 9.568], [7.746, 10.481, 6.19], [3.649, 1.097, 6.004], [9.071, 6.394, 5.956], [5.034, 4.869, 10.486], [6.026, 3.398, 12.43], [9.815, 1.931, 7.689], [0.899, 1.515, 5.589], [2.146, 2.463, 12.73], [9.45, 4.824, 8.019], [9.256, 0.728, 8.628], [8.181, 7.773, 8.116], [7.981, 8.925, 5.75], [2.452, 8.037, 11.102], [7.679, 1.239, 12.517], [8.751, 1.072, 5.473], [10.388, 0.964, 15.619], [7.239, 8.089, 10.908], [1.131, 2.894, 10.19], [3.555, 9.401, 18.797], [7.037, 9.147, 24.098], [5.423, 2.435, 18.781], [8.787, 6.563, 22.999], [5.284, 1.312, 22.997], [3.689, 5.002, 20.08], [5.285, 6.561, 23.0], [9.505, 3.861, 20.408], [6.967, 10.493, 20.276], [3.439, 1.727, 18.645], [7.448, 4.288, 20.541], [3.664, 6.127, 15.864], [1.784, 10.442, 24.468], [5.464, 8.364, 16.153], [0.04, 5.155, 22.52], [2.041, 6.435, 20.919], [0.036, 9.15, 24.099], [1.785, 6.562, 23.004], [0.032, 10.404, 22.515], [2.094, 9.189, 20.822], [1.681, 1.456, 20.883], [3.534, 10.399, 22.513], [0.036, 3.898, 24.101], [7.037, 2.424, 22.709], [1.783, 2.748, 24.524], [7.418, 2.821, 19.163], [7.212, 7.418, 15.75], [4.167, 4.192, 18.139], [6.027, 2.805, 16.823], [8.787, 7.999, 24.526], [10.471, 5.276, 18.096], [5.285, 10.44, 24.47], [7.11, 7.342, 19.858], [0.037, 7.68, 22.709], [8.373, 8.988, 20.253], [7.493, 7.793, 17.992], [8.784, 10.441, 24.474], [3.696, 7.972, 20.25], [8.787, 1.312, 22.998], [3.536, 9.148, 24.097], [10.361, 1.975, 20.086], [1.785, 8.002, 24.527], [5.173, 1.069, 20.741], [1.837, 4.178, 19.713], [7.038, 10.398, 22.513], [3.535, 7.674, 22.712], [5.158, 6.471, 20.877], [0.027, 2.521, 18.208], [3.45, 3.289, 15.541], [4.831, 4.533, 16.264], [0.035, 2.432, 22.706], [3.269, 0.424, 20.124], [0.945, 5.06, 15.79], [7.037, 7.674, 22.71], [8.783, 5.19, 24.47], [0.101, 9.106, 20.726], [8.654, 1.196, 20.924], [0.508, 0.143, 14.316], [5.286, 2.748, 24.523], [3.532, 5.147, 22.517], [0.247, 5.559, 20.128], [6.398, 0.536, 18.427], [7.033, 5.148, 22.515], [3.535, 2.425, 22.71], [5.284, 5.189, 24.473], [3.534, 3.896, 24.1], [8.787, 2.749, 24.526], [1.783, 1.314, 22.995], [5.309, 3.757, 20.416], [5.286, 7.999, 24.524], [7.036, 3.896, 24.098], [1.785, 5.191, 24.48], [6.635, 5.435, 15.938], [1.891, 3.273, 17.421], [8.938, 1.701, 15.727], [8.641, 6.266, 20.914], [8.179, 9.251, 16.003], [0.693, 8.894, 12.938], [2.074, 7.696, 14.345], [7.12, 5.432, 19.032], [1.02, 7.56, 16.992], [2.93, 1.236, 14.29], [3.356, 8.169, 16.59], [5.698, 8.845, 20.316], [0.066, 10.362, 16.806], [2.155, 5.653, 13.903], [3.993, 5.097, 12.952], [6.34, 0.342, 15.855], [0.019, 7.537, 19.554], [8.372, 3.787, 17.108], [3.594, 6.665, 18.806], [10.45, 10.49, 19.404], [0.714, 4.532, 12.243], [10.103, 2.098, 12.172], [9.518, 8.86, 17.661]]}, "structure_after_r2SCAN": {"cell_angstrom": [10.5, 10.5, 30.0], "elements": "Si O Si Si Si O O O O Si O O Si O O O O O Si O O Si O O Si Si O Si O Si O O O O Si O O Si O Si O O O Si Si O Si Si Si O Si O O O Si O O O O O O O O Si O O O O O Si O O O Hf Hf Hf Hf Hf Hf O Hf O Hf O O O O O Hf Hf O O O O Hf O O O Hf O O O O O Hf O O O O Hf Hf Hf Hf O O O O O O O O Hf O Hf O O O Hf O O O O Hf O O O O Hf O Hf O O Hf O O Ce O O O Ce O O O Ce Ce O O Ce O Ac O Ac O O O O Ce", "tags": "11110110001110111110001100100110001001000111100100111100011001000011011112122121111121212221122221111212121121221211221111211221112211222222122211111111111111111111111", "positions_angstrom": [[0.264, 6.244, 16.191], [9.626, 9.973, 11.77], [6.49, 7.706, 12.143], [2.221, 7.113, 9.69], [8.864, 7.868, 6.632], [1.1, 2.23, 15.269], [1.343, 5.894, 10.236], [5.533, 2.681, 6.969], [7.373, 4.471, 6.329], [2.384, 2.802, 9.184], [4.883, 8.098, 12.192], [9.368, 4.597, 10.607], [5.614, 4.839, 12.039], [10.433, 10.126, 8.86], [4.292, 9.785, 10.34], [8.766, 1.27, 10.051], [9.588, 7.116, 10.362], [3.312, 1.731, 9.968], [8.127, 7.348, 9.696], [9.747, 3.645, 5.68], [7.304, 3.575, 8.773], [9.928, 2.061, 6.06], [6.61, 6.09, 12.226], [9.248, 6.527, 15.698], [4.35, 5.27, 9.089], [6.373, 3.944, 7.479], [2.842, 9.981, 12.532], [0.784, 9.171, 7.848], [3.167, 4.187, 8.97], [10.434, 5.817, 11.141], [0.232, 6.797, 12.513], [6.188, 0.344, 5.95], [8.029, 0.079, 7.796], [1.421, 7.861, 8.533], [0.861, 3.012, 11.708], [2.064, 2.247, 7.721], [4.922, 0.519, 8.303], [6.245, 1.874, 12.146], [10.311, 8.581, 6.711], [8.949, 4.845, 6.462], [3.718, 6.763, 9.168], [3.753, 10.367, 15.352], [7.16, 8.233, 13.5], [8.432, 4.646, 9.289], [4.588, 0.773, 9.831], [1.906, 10.106, 7.164], [2.13, 1.106, 6.588], [9.065, 0.972, 11.619], [5.07, 1.144, 6.803], [5.334, 5.141, 7.82], [3.692, 9.003, 11.582], [5.246, 1.404, 13.325], [5.79, 1.422, 10.67], [7.436, 5.897, 9.548], [7.746, 10.481, 6.19], [3.649, 1.097, 6.004], [9.071, 6.394, 5.956], [4.934, 4.947, 10.579], [6.488, 3.479, 12.161], [9.815, 1.931, 7.689], [0.899, 1.515, 5.589], [2.222, 2.61, 12.48], [9.45, 4.824, 8.019], [9.256, 0.728, 8.628], [8.181, 7.773, 8.116], [7.981, 8.925, 5.75], [2.454, 8.049, 11.031], [7.677, 1.15, 12.47], [8.751, 1.072, 5.473], [10.463, 1.054, 15.232], [7.17, 8.2, 10.726], [1.065, 2.927, 10.096], [3.59, 9.506, 18.261], [7.081, 9.232, 23.508], [5.503, 2.543, 18.13], [8.831, 6.648, 22.409], [5.329, 1.396, 22.406], [3.836, 5.095, 19.423], [5.329, 6.645, 22.41], [9.574, 3.949, 19.81], [7.004, 10.576, 19.694], [3.492, 1.856, 18.082], [7.509, 4.353, 19.944], [3.623, 6.11, 15.445], [1.828, 10.527, 23.877], [5.56, 8.373, 15.798], [0.084, 5.239, 21.93], [2.089, 6.56, 20.342], [0.08, 9.234, 23.509], [1.829, 6.646, 22.413], [0.076, 10.488, 21.925], [2.123, 9.304, 20.256], [1.726, 1.557, 20.295], [3.578, 10.484, 21.922], [0.08, 3.982, 23.511], [7.081, 2.509, 22.119], [1.827, 2.833, 23.934], [7.484, 2.93, 18.524], [7.322, 7.446, 15.412], [4.305, 4.309, 17.516], [6.091, 2.877, 16.163], [8.831, 8.083, 23.936], [10.589, 5.339, 17.556], [5.329, 10.524, 23.879], [7.169, 7.43, 19.332], [0.081, 7.765, 22.118], [8.418, 9.068, 19.752], [7.628, 7.89, 17.482], [8.828, 10.525, 23.883], [3.72, 8.071, 19.707], [8.831, 1.397, 22.408], [3.58, 9.232, 23.507], [10.389, 2.04, 19.522], [1.83, 8.086, 23.937], [5.234, 1.161, 20.17], [1.96, 4.302, 19.148], [7.082, 10.482, 21.923], [3.579, 7.758, 22.121], [5.195, 6.56, 20.294], [0.112, 2.594, 17.67], [3.407, 3.232, 15.201], [4.929, 4.562, 15.485], [0.079, 2.516, 22.116], [3.329, 0.547, 19.554], [1.01, 5.142, 15.252], [7.081, 7.759, 22.12], [8.827, 5.274, 23.88], [0.143, 9.16, 20.204], [8.656, 1.32, 20.34], [0.582, 0.214, 13.944], [5.33, 2.832, 23.933], [3.576, 5.232, 21.927], [0.319, 5.641, 19.575], [6.458, 0.622, 17.839], [7.077, 5.233, 21.925], [3.579, 2.509, 22.119], [5.328, 5.274, 23.883], [3.578, 3.981, 23.51], [8.831, 2.833, 23.936], [1.827, 1.398, 22.405], [5.392, 3.827, 19.815], [5.33, 8.084, 23.933], [7.08, 3.98, 23.508], [1.83, 5.276, 23.89], [6.712, 5.505, 15.402], [1.986, 3.416, 16.934], [8.958, 1.646, 15.309], [8.712, 6.349, 20.34], [8.448, 9.258, 15.502], [0.683, 8.92, 12.74], [2.273, 7.745, 13.94], [7.151, 5.544, 18.491], [1.025, 7.648, 16.402], [2.937, 1.295, 14.0], [3.46, 8.284, 16.143], [5.745, 8.929, 19.736], [0.338, 10.499, 16.4], [2.309, 5.718, 13.565], [4.536, 4.846, 13.274], [6.526, 0.343, 15.291], [0.075, 7.614, 18.992], [8.464, 3.867, 16.483], [3.643, 6.811, 18.219], [10.444, 10.549, 18.891], [0.654, 4.554, 12.194], [10.106, 2.096, 12.139], [9.691, 8.97, 17.166]]}, "run_times": ["melt and quench of 2 cells with the learned potential PET-MAD, 64 runs (167 atoms): 2,176 to 5,663 s each on 4 vCPUs (AMD EPYC, Intel Xeon).", "r²SCAN relaxation, 126 runs (167 atoms): 623 to 8,731 s each on 16 vCPUs (AMD EPYC, Intel Xeon).", "HSE06 single point, 4 runs (167 atoms): 1,169 to 1,828 s each on 16 vCPUs (AMD EPYC, Intel Xeon).", "r²SCAN relaxation, with no result as it passed its time limit: 21,604 s on 16 vCPUs (Intel Xeon)."]}